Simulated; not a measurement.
{"formula": "LiUO2(PO4)·4H2O", "space_group": "P4/n", "property": "large polarons", "method": {"name": "r²SCAN+rVV10, by Fröhlich's model and Feynman's solution of it, from the band masses, the Born charges and the vibrations at Γ, with the response to a field in r²SCAN", "program": "dft", "known_error": "In our tests on six simple semiconductors and halides, the electrons' coupling lay within 20% of the value that follows from measurements in five (listed by Devreese, arXiv:cond-mat/0004497) and was half of it in CuCl (whose measured phonon we took from memory), and holes, edges of d or f bands and compounds of Pb, Bi or Po weren't tested."}, "notes": ["Spin–orbit coupling is left out. Where an edge is made of the levels of U, other than s levels, it can change that carrier's mass severalfold, and the other values change with the mass.", "Masses are in electron masses, at the polar phonons' energy from each band edge, and α is the Fröhlich coupling. The model leaves out short-range forces, which can trap a carrier whatever its α.", "The remaining notes are on the crystal's structure and ground state.", "Where empty 5f levels set the gap, that in r²SCAN+rVV10 can be far narrower than a hybrid functional's, and we haven't tested it against measurement.", "With spin–orbit coupling a gap in r²SCAN+rVV10 is usually too narrow, so it needn't be nearer the real one than the gap without."], "caution": "Some of these results are doubtful; see the notes after them.", "values": {"electron_frohlich_coupling": null, "electron_polaron_binding_meV": null, "electron_polaron_mass_m_e": null, "hole_frohlich_coupling": 11.7, "hole_polaron_binding_meV": null, "hole_polaron_mass_m_e": null, "mean_longitudinal_polar_phonon_meV": 60}, "structure": {"origin_choice": 2, "cell": {"a": 6.874, "c": 8.987}, "sites": [["Li", "2a", 0.25, 0.75, 0], ["U", "2c", 0.25, 0.25, 0.3989], ["H", "8g", 0.0807, 0.1058, 0.8838], ["H", "8g", 0.0761, 0.8348, 0.2293], ["P", "2b", 0.25, 0.75, 0.5], ["O", "2c", 0.25, 0.25, 0.2003], ["O", "2c", 0.25, 0.25, 0.5973], ["O", "8g", 0.0308, 0.8063, 0.1284], ["O", "8g", 0.0798, 0.6924, 0.6021]], "relaxed_in": "r²SCAN+rVV10", "starting_structure": "a measured one from the Crystallography Open Database"}, "ground_state": {"method": "r²SCAN+rVV10", "program": "dft", "energy_above_hull_meV_per_atom": 0, "magnetic_order": "none"}, "notes_on_the_results": {"notes": ["ε∞ is 2.59 and ε₀ is 6.14, and 1/ε∞ − 1/ε₀, as a mean over directions, is 0.220. The longitudinal polar modes that screen most lie between 23 and 140 meV. One mean stands for them only roughly.", "Electrons, at Γ: their bands are flat in some direction, so they have no mass, and the model doesn't apply.", "Holes, at M: the conductivity mass is 9.0, and α uses ⟨√m⟩² = 10, over 2 bands. Summed over the polar modes, α is 11.74, and with a mean phonon of 60 meV the length √(ħ/2mω) is 2.5 Å. The polaron is bound by 1050 meV, and its mass is 4100. With the band's anisotropy, the coupling is taken to add to the polaron's mass as α = 13.28 would in a round band. The bands' mixing, which is left out, would make the polaron heavier. By direction and band, the masses run from about 4.6 to 25 or more, so one mass stands for them only roughly. The polaron's binding and mass count as no value, since so strongly coupled a carrier may well trap itself and hop, which a large polaron's model doesn't describe."]}, "run_times": {"this_property": ["r²SCAN+rVV10 finite-difference Γ-point phonons with their ground state (42 atoms, 36 k-points): 92 min on 16 vCPUs (AMD EPYC).", "r²SCAN DFPT permittivity and Born charges with their ground state (42 atoms, 36 k-points): 2.5 min on 16 vCPUs (AMD EPYC).", "r²SCAN+rVV10 single point with band energies, 2 runs (42 atoms, 36 k-points, bands at 49 k-points): 15 to 16 s each on 16 vCPUs (AMD EPYC).", "Together these used 25 vCPU-hours."]}}